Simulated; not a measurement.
{"formula": "Bi2OSe2", "space_group": "Ibam", "property": "orbital make-up of the electronic states", "method": {"name": "r²SCAN, with Löwdin's projections of the states", "program": "our DFT code", "known_error": "In our tests on 61 crystals, our DFT code and VASP agreed within 0.05 eV on a centre and 1 point on a share nine times in ten, but another choice of orbitals often changes a share by 10 to 60% of itself, and typically moves a centre by 0.1 eV, or by 0.3 for an early metal's d and 0.7 for a metal's p."}, "notes": ["Our DFT code projects the states on free atoms' orbitals, made orthogonal by Löwdin's method, and our own script averages over energy, so counts and shares are approximate.", "A shell's centre is the mean energy of the middle 80% of its filled states, over all its element's atoms, and its marks are the means around their 10% and 90% points. Its count includes its share of the bonds, so a formally empty shell has one too.", "What a shell has below the lowest energy that is counted, as in the 2s bands of N, O and F, is left out, so its count can be short.", "Energies are from the valence-band top, and states are counted down to −12 eV, or −17 for Bi 6s. A shell may have gaps between its marks, so its centre is a mean and needn't be a level. Weight in a distant band can pull a mark far out, and the centre too.", "The shares of the highest filled and the lowest empty state are means over any states that are degenerate with them. Those within 0.3 eV can differ, since a flatter band nearby can outweigh that state.", "The rest of the states lies in shells that aren't named, such as most elements' outer s, or in no orbital, as between the atoms.", "These states are calculated without spin–orbit coupling, which would split Bi 6p and Se 4p.", "The remaining notes are on the crystal's structure and ground state.", "Without spin–orbit coupling, the gap in r²SCAN of a compound of Pb, Bi or Po can be far wider than the real one, as it is in PbTe and Bi₂Te₃.", "With spin–orbit coupling a gap in r²SCAN is usually too narrow, so it needn't be nearer the real one than the gap without."], "caution": "The crystal's structure or ground state is in some doubt; see the notes after the results.", "values": {"filled_shells": {"Bi 6s": {"electrons_per_atom": 1.9, "centre_eV": -9.7, "lower_mark_eV": -12.3, "upper_mark_eV": -3.2}, "Bi 6p": {"electrons_per_atom": 1.7, "centre_eV": -3.23, "lower_mark_eV": -5.0, "upper_mark_eV": -1.2}, "O 2p": {"electrons_per_atom": 4.9, "centre_eV": -3.32, "lower_mark_eV": -5.9, "upper_mark_eV": -0.9}, "Se 4p": {"electrons_per_atom": 4.6, "centre_eV": -1.62, "lower_mark_eV": -4.3, "upper_mark_eV": -0.3}}, "shares_within_0.3_eV_of_the_valence_band_top_percent": {"Se 4p": 85, "O 2p": 6, "Bi 6s": 4, "Bi 6p": 3, "the rest": 2}, "shares_within_0.3_eV_of_the_conduction_band_bottom_percent": {"Bi 6p": 70, "Se 4p": 17, "Bi 6s": 2, "O 2p": 2, "the rest": 9}, "shares_of_the_highest_filled_state_percent": {"Se 4p": 91, "Bi 6s": 5, "O 2p": 2, "Bi 6p": 1, "the rest": 1}, "shares_of_the_lowest_empty_state_percent": {"Bi 6p": 67, "Se 4p": 18, "Bi 6s": 3, "the rest": 12}}, "structure": {"cell": {"a": 7.041, "b": 11.72, "c": 5.87}, "sites": [["Bi", "8j", 0.2162, 0.0893, 0], ["O", "4a", 0, 0, 0.25], ["Se", "8j", 0.1518, 0.3676, 0]], "relaxed_in": "r²SCAN", "starting_structure": "a calculated one from the Alexandria database"}, "ground_state": {"method": "r²SCAN", "program": "our DFT code", "energy_above_hull_meV_per_atom": 102, "magnetic_order": "none"}, "notes_on_the_results": {"notes": ["The remaining notes are on the crystal's structure and ground state.", "Another structure of this formula, one from the Materials Project in space group P4/nmm, lies 72 meV per atom below the crystal."]}, "run_times": {"this_property": ["Our DFT code, r²SCAN single point with density of states (10 atoms, 5×5×5 k-mesh, 11×11×11 k-mesh for the density of states): 22 s on 16 vCPUs (AMD EPYC)."]}}